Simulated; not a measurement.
{"stack_from_the_bottom_up": "Mo(110) | Re2Al(103)", "subject": "The electrical resistance and the adhesion of a clean, sharp join of two conductors, as at the floor of a via in a chip's wiring.", "series": ["Sharp joins with Mo(110) (what changes is the other conductor, and with it the match of the lattices)", "Sharp joins with Re2Al(103) (what changes is the other conductor, and with it the match of the lattices)"], "method": {"structure": "Plane-wave PAW r²SCAN in our DFT code, at 0 K, with a smooth cutoff centred on 450 eV and no spin–orbit coupling. The slab has 60 atoms and 41 Å², with vacuum beyond it and a dipole correction. Its crystals share one plane lattice, at which each bulk was relaxed along the normal. Each lead's outer planes keep that bulk's spacing, and the upper ones move as one block. The rest was relaxed with 20 k-points in the plane and 0.2 eV of Gaussian smearing, without spin.", "search": "The learned potentials PET-MAD-XS and PET-MAD proposed forms, in 360 relaxations and short anneals. Those varied each crystal's translation and twin, and the number of each lead's atoms at its face (by whole formula units), which come from or go to its bulk. 2 of 2 independent searches ended within 0.01 J/m² of PET-MAD's lowest. r²SCAN relaxed 1 form, and the lowest that kept both leads' crystals whole is given. The faces, their terminations and orientation, and the repeat were chosen, and not searched. The interfaces were kept sharp, so mixing and reaction weren't tried.", "resistance": "Landauer transmission at zero bias between two semi-infinite perfect crystals, from plane-wave PAW DFT in our DFT code, in r²SCAN, PBEsol, LAK (the meta-GGA of Lebeda, Aschebrock and Kümmel) and PBEsol+SOC (with spin–orbit coupling), all on one structure. The junction's potential comes from a slab of 120 atoms, with about 15 Å or more of each crystal, k-points that span 38 Å or more, a Gaussian smearing of 0.1 eV and no search for lower electronic states. Each crystal's potential comes from a bulk run of its own. The plane waves fade out smoothly around 450 eV in r²SCAN, 330 eV in PBEsol, 570 eV in LAK and 330 eV in PBEsol+SOC. The conductance per area, G, is averaged over the electrons' energies at 300 K, with the atoms at rest, and is summed over 954 inequivalent k-points in r²SCAN, which the program refined. With G₁ and G₂ the perfect crystals' ballistic conductances, the specific resistance is 1/G − (1/G₁ + 1/G₂)/2, a formula that takes the arriving electrons' directions to be randomised. 1 fΩ m² is 10⁻¹⁵ Ω m².", "adhesion": "The work of adhesion parts two materials. A bare lead is left with a perfect, pure face, for which any atoms come from or go to its bulk. Each half keeps the stack's plane lattice, and was shaken and relaxed by r²SCAN, with no search for reconstructions. The energies are single points with 42 k-points and 0.15 eV of smearing, extrapolated to none, each with a search for lower electronic states, which tries other magnetic orders in r²SCAN only. PBEsol and RPBE use r²SCAN's structures, scaled evenly to their own mean volume of the two leads."}, "checks_and_errors": {"resistance": "This method missed its lab check. On sharp joins of 27 pairs of elemental metals, the main method differed from the resistances measured in cold, mostly sputtered multilayers by a factor of 1.8 on average, with 16 too high, and several off by over threefold. A magnet counted by a quarter of the sum of its two spins' resistances. Without the 4 pairs that mix most in those samples the mean factor was 1.6. Where two pairs' measurements differ by over 75%, it ordered them rightly 83% of the time. Through a layer of h-BN it was many orders of magnitude under the one measurement, whose transferred sheet may not have been in clean contact. We found no usable measurement for a conducting liner, a residue or a compound's join. As a second code, SIESTA with TBtrans repeated 88 of our smaller junctions in PBEsol, on the same structures and by the same formula. Of those, 53 had a liner or residue, and 81 were drawn at random. It gave no result on 2 more. It hadn't finished 2 more. Our DFT code's whole resistance differed from SIESTA's by a median 1.9%, and by at most 17%.", "adhesion": "Works of adhesion missed our lab check, on 12 similar pairs, nearly all with Cu. Clean cells at 0 K differed from the measurements, most of which were made hot, by 99% of their size on average (10 too high).", "our_tests_of_these_stacks": "In 12 stacks, longer leads with refined k-points moved the resistance by under 4%, but by 9% through graphene. In eight, denser k-points moved the work by under 1%. Relaxing 4 Å more of each lead moved the work by up to 3%, and the resistance by up to 4% in six joins and by 5, 9 and 21% through three crystalline films. In 12 joins drawn at random, a search of twice the effort from another seed found a form over 0.01 J/m² lower once, by 0.02 J/m². Another orientation can change both values far more. ", "limits": "A real join is often rough, mixed or contaminated. A small repeat has no widely spaced misfit dislocations, and fixes the crystals' orientation and strain."}, "layers_in_r²SCAN": {"lower Mo": {"crystal": "bcc", "surface_cells": 6, "principal_strains_in_the_plane_percent": [-1.0, -2.6], "strain_along_the_normal_percent": 1.5}, "upper Re2Al": {"crystal": "C11b", "surface_cells": 2, "principal_strains_in_the_plane_percent": [2.8, 1.0], "strain_along_the_normal_percent": -1.3, "least_angle_between_its_closest_rows_and_those_of_the_crystal_below_deg": 0}, "atoms_added_to_the_lower_and_the_upper_lead's_perfect_face": [0, 0]}, "resistance": {"by_method": {"r²SCAN": {"specific_resistance_fOhm_m2": 1.8, "conductance_per_fOhm_m2": 0.328, "perfect_crystal's_ballistic_conductance_per_fOhm_m2": {"lower Mo": 1.21, "upper Re2Al": 0.597}, "percent_of_channels_reflected": {"lower Mo": 72.8, "upper Re2Al": 45.1}, "percent_that_must_reflect_for_want_of_a_channel_at_the_same_wavevector_of_this_cell": {"lower Mo": 55.0, "upper Re2Al": 9.0}, "program's_estimate_of_the_k_sum's_error_in_the_conductance_percent": 0.7}, "PBEsol": {"specific_resistance_fOhm_m2": 1.72, "conductance_per_fOhm_m2": 0.3398, "perfect_crystal's_ballistic_conductance_per_fOhm_m2": {"lower Mo": 1.25, "upper Re2Al": 0.608}, "percent_of_channels_reflected": {"lower Mo": 72.7, "upper Re2Al": 44.1}, "percent_that_must_reflect_for_want_of_a_channel_at_the_same_wavevector_of_this_cell": {"lower Mo": 55.0, "upper Re2Al": 8.0}, "program's_estimate_of_the_k_sum's_error_in_the_conductance_percent": 0.7}, "LAK": {"specific_resistance_fOhm_m2": 1.89, "conductance_per_fOhm_m2": 0.3156, "perfect_crystal's_ballistic_conductance_per_fOhm_m2": {"lower Mo": 1.16, "upper Re2Al": 0.588}, "percent_of_channels_reflected": {"lower Mo": 72.8, "upper Re2Al": 46.4}, "percent_that_must_reflect_for_want_of_a_channel_at_the_same_wavevector_of_this_cell": {"lower Mo": 55.0, "upper Re2Al": 10.0}, "program's_estimate_of_the_k_sum's_error_in_the_conductance_percent": 0.6}, "PBEsol+SOC": {"specific_resistance_fOhm_m2": 1.71, "conductance_per_fOhm_m2": 0.3393, "perfect_crystal's_ballistic_conductance_per_fOhm_m2": {"lower Mo": 1.23, "upper Re2Al": 0.603}, "percent_of_channels_reflected": {"lower Mo": 72.4, "upper Re2Al": 43.7}, "percent_that_must_reflect_for_want_of_a_channel_at_the_same_wavevector_of_this_cell": {"lower Mo": 55.0, "upper Re2Al": 9.0}, "change_in_the_resistance_on_every_other_k_point_percent": 5.6}}, "range_across_methods_as_percent_of_their_mean": 9.9, "what_it_adds_to_a_via_of_10_by_10_nm_in_r²SCAN_ohm": 18.0, "specific_resistance_if_the_join_scattered_every_electron_at_random_from_r²SCAN's_leads_fOhm_m2": 1.25}, "adhesion": {"lower Mo | upper Re2Al": {"work_of_adhesion_J_m2": {"r²SCAN": 5.94, "PBEsol": 6.09, "RPBE": 5.14}, "work_functions_of_the_parted_faces_in_r²SCAN_eV": {"lower half": 4.65, "upper half": 5.08}}}, "with_copper_for_comparison": {"Cu(111) | Mo(110)": {"specific_resistance_fOhm_m2": {"r²SCAN": 1.46, "PBEsol": 1.39, "LAK": 1.53}, "work_of_adhesion_J_m2": {"r²SCAN": 3.58, "PBEsol": 3.82, "RPBE": 2.85}}, "Cu(111) | Re2Al(103)": {"specific_resistance_fOhm_m2": {"r²SCAN": 1.4, "PBEsol": 1.34, "LAK": 1.5, "PBEsol+SOC": 1.37}, "work_of_adhesion_J_m2": {"r²SCAN": 3.48, "PBEsol": 3.69, "RPBE": 2.76}}}, "bonds_and_charges_in_r²SCAN": {"lower Mo | upper Re2Al": {"spacing_of_the_two_first_layers_A": 2.21, "their_ranges_of_heights_A": [0.07, 0.05], "pairs_of_the_two_materials": {"Mo-Al": {"shortest_A": 2.72, "within_3.19_A": {"per_nm2": 19.7, "mean_A": 2.9}}, "Mo-Re": {"shortest_A": 2.64, "within_3.48_A": {"per_nm2": 39.4, "mean_A": 2.91}}}, "atoms_at_the_interface": {"lower Mo": {"Mo": {"atoms": 6, "mean_bader_charge_e": 0.05, "mean_hirshfeld_moment_muB": 0.0}}, "upper Re2Al": {"Re": {"atoms": 4, "mean_bader_charge_e": -1.01, "mean_hirshfeld_moment_muB": 0.0}, "Al": {"atoms": 2, "mean_bader_charge_e": 1.87, "mean_hirshfeld_moment_muB": 0.0}}}}, "the leads' deeper relaxed planes": {"lower Mo": {"Mo": {"atoms": 12, "mean_bader_charge_e": 0.01, "mean_hirshfeld_moment_muB": 0.0}}, "upper Re2Al": {"Re": {"atoms": 8, "mean_bader_charge_e": -1.06, "mean_hirshfeld_moment_muB": 0.01}, "Al": {"atoms": 4, "mean_bader_charge_e": 2.09, "mean_hirshfeld_moment_muB": 0.0}}}, "net_bader_charge_e_per_nm2": {"lower Mo": 0.9, "upper Re2Al": -0.9}}, "notes": ["r²SCAN found moments of up to 0.5 μB in the stack and 0.4 μB in the upper half, counting the slab's far faces. The other methods' single points lost them, so those moments may be an artefact of r²SCAN."], "structure": {"about": "The relaxed slab. Its first 12 atoms and its next 12 are perfect crystal, which the lower and the upper lead continue.", "cell_A": [[6.1348, 0.0, 0.0], [1.5337, 6.6174, 0.0], [0.0, 0.0, 33.0]], "atoms_A": [["Mo", 0.0, 0.0, 8.762], ["Mo", 1.534, 2.206, 8.762], ["Mo", 3.067, 4.412, 8.762], ["Mo", 3.067, 0.0, 8.762], ["Mo", 4.601, 2.206, 8.762], ["Mo", 6.135, 4.412, 8.762], ["Mo", 1.534, 0.0, 6.5], ["Mo", 3.067, 2.206, 6.5], ["Mo", 4.601, 4.412, 6.5], ["Mo", 4.601, 0.0, 6.5], ["Mo", 6.135, 2.206, 6.5], ["Mo", 1.534, 4.412, 6.5], ["Re", 1.533, 0.356, 24.185], ["Re", 4.601, 0.356, 24.185], ["Al", 3.067, 2.59, 24.2], ["Al", 6.134, 2.59, 24.2], ["Re", 4.601, 4.823, 24.215], ["Re", 1.533, 4.823, 24.215], ["Re", 3.067, 4.901, 26.335], ["Re", 6.134, 4.901, 26.335], ["Al", 3.067, 0.517, 26.35], ["Al", 6.134, 0.517, 26.35], ["Re", 4.601, 2.75, 26.365], ["Re", 1.533, 2.75, 26.365], ["Mo", 1.532, 0.025, 15.58], ["Mo", 3.066, 2.209, 15.507], ["Mo", 4.602, 4.379, 15.55], ["Mo", 4.6, 0.025, 15.58], ["Mo", 6.134, 2.209, 15.507], ["Mo", 1.534, 4.379, 15.55], ["Mo", 4.601, 6.608, 13.271], ["Mo", 4.6, 2.202, 13.287], ["Mo", 6.135, 4.426, 13.292], ["Mo", 1.534, 6.608, 13.271], ["Mo", 1.533, 2.202, 13.287], ["Mo", 3.068, 4.426, 13.292], ["Mo", 4.601, 0.002, 11.031], ["Mo", 6.135, 2.209, 11.023], ["Mo", 1.533, 4.406, 11.025], ["Mo", 1.533, 0.002, 11.031], ["Mo", 3.067, 2.209, 11.023], ["Mo", 4.601, 4.406, 11.025], ["Re", 1.533, 6.598, 17.728], ["Re", 4.6, 6.598, 17.728], ["Al", 1.533, 2.202, 17.753], ["Al", 4.6, 2.202, 17.753], ["Re", 3.066, 4.465, 17.782], ["Re", 6.133, 4.465, 17.782], ["Re", 1.532, 4.513, 19.9], ["Re", 4.6, 4.513, 19.9], ["Al", 1.533, 0.136, 19.894], ["Al", 4.6, 0.136, 19.894], ["Re", 3.066, 2.369, 19.919], ["Re", 6.134, 2.369, 19.919], ["Re", 1.533, 2.435, 22.042], ["Re", 4.6, 2.435, 22.042], ["Al", 3.066, 4.673, 22.05], ["Al", 6.134, 4.673, 22.05], ["Re", 3.067, 0.286, 22.063], ["Re", 6.134, 0.286, 22.063]]}, "run_times": ["r²SCAN relaxation of a bulk crystal, in our DFT code (1 atoms): 4 s on 8 vCPUs (AMD EPYC).", "r²SCAN relaxation of a bulk crystal, in our DFT code (3 atoms): 13 s on 16 vCPUs (AMD EPYC).", "r²SCAN relaxation of the bulk crystals on their common plane lattice, in our DFT code (3 atoms): 58 s on 16 vCPUs (Intel Xeon).", "search for the stack's forms with the learned potentials PET-MAD-XS and PET-MAD, 2 runs (60 atoms): 211 to 264 s each on 16 vCPUs (AMD EPYC).", "r²SCAN relaxation of the stack, in our DFT code (60 atoms): 271 s on 16 vCPUs (Intel Xeon).", "r²SCAN single point, in our DFT code, 3 runs (30 to 60 atoms): 1,037 to 1,877 s each on 16 vCPUs (Intel Xeon).", "r²SCAN relaxation of one of the parted halves, in our DFT code, 2 runs (30 atoms): 29 to 30 s each on 16 vCPUs (AMD EPYC).", "PBEsol relaxation of a bulk crystal, in our DFT code (1 atoms): 6 s on 8 vCPUs (AMD EPYC).", "PBEsol relaxation of a bulk crystal, in our DFT code (3 atoms): 58 s on 16 vCPUs (Intel Xeon).", "PBEsol single point, in our DFT code, 3 runs (30 to 60 atoms): 54 to 480 s each on 16 vCPUs (AMD EPYC, Intel Xeon).", "RPBE relaxation of a bulk crystal, in our DFT code (1 atoms): 6 s on 8 vCPUs (AMD EPYC).", "RPBE relaxation of a bulk crystal, in our DFT code (3 atoms): 71 s on 16 vCPUs (Intel Xeon).", "RPBE single point, in our DFT code, 3 runs (30 to 60 atoms): 91 to 585 s each on 16 vCPUs (AMD EPYC, Intel Xeon).", "r²SCAN transmission in our DFT code, 2 runs (120 atoms): 53 to 174 s each on one H100.", "PBEsol transmission in our DFT code, 2 runs (120 atoms): 50 to 148 s each on one H100.", "LAK transmission in our DFT code, 2 runs (120 atoms): 57 to 195 s each on one H100.", "PBEsol+SOC transmission in our DFT code (120 atoms): 176 s on one H100."]}